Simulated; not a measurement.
{"formula": "Ca2CePuN4", "space_group": "P2/m", "property": "relaxed structure and formation energy", "method": {"name": "r²SCAN", "program": "dft", "known_error": "On compounds of Pa to Cm in our tests, with or without rVV10, it missed over 50 measured formation enthalpies by 0.07 to 0.08 eV per atom and 147 volumes by 2.2% on average."}, "notes": ["A learned potential took the relaxation's first steps, and DFT finished it. No distortion of lower symmetry was looked for, except any that an order of spins or orbitals brings, so the crystal may be unstable against one.", "The values with spin–orbit coupling rest on a further run, with no atom moved and the spins started along c. All the others leave it out. With Pa to Cm we haven't tested the coupling's effect on the formation energy against measurement, and it can differ much between functionals and between programs.", "The hull is built from a list of measured and predicted phases of these elements, in the same method. Most of those were relaxed by a learned potential and then loosely by DFT, which in a few left the potential's cell as it was.", "In our tests the cohesive energies of Th to Cm missed by up to 1 eV per atom.", "The density takes Pu's mass number as 244.", "A label such as Ca1 counts that element's sites, in the structure's order.", "Through its 6 N, Ca1 shares edges with 6 Ca, 4 Ce and 2 Pu, and corners with 6 Pu. Through its 6 N, Ca2 shares edges with 6 Ca, 2 Ce and 4 Pu, and corners with 6 Ce. Through its 6 N, Ce shares edges with 6 Ca, 2 Ce and 4 Pu, and corners with 6 Ca. Through its 6 N, Pu shares edges with 6 Ca, 4 Ce and 2 Pu, and corners with 6 Ca.", "The formation energy is relative to fcc Ca, fcc Ce, distorted δ-Pu (not its usual form, antiferromagnetic in r²SCAN, unlike the real metal) and N₂ molecules.", "Our list of phases has no other structure of this formula, so none was compared.", "A partly filled 5f shell has several states in r²SCAN, and a calculation can end in one that is up to 0.1 eV per atom above the lowest, with another gap and another ranking of the magnetic orders.", "The moments on plutonium are the spins alone, without the orbital moment, which opposes the spin and is usually as large or larger. The real moments on plutonium, and their order, may be quite different, or they may vanish.", "Plutonium has no stable isotope, so this crystal is radioactive.", "r²SCAN can choose the wrong magnetic order, or give one to a crystal that really has none."], "caution": "Some of these results are doubtful; see the notes after them.", "values": {"formation_energy_eV_per_atom": -1.489, "energy_above_hull_meV_per_atom": 0, "cohesive_energy_eV_per_atom": 5.31, "band_gap_eV": 0.6, "gap_is_direct": false, "least_direct_gap_eV": 0.73, "density_g_per_cm3": 7.02, "volume_Å3_per_atom": 15.39, "magnetic_order": "ferromagnetic", "kind_of_order_is_decided_in_this_method": false, "net_moment_μB_per_formula_unit": 4.0, "formation_energy_with_spin_orbit_eV_per_atom": -1.515, "band_gap_with_spin_orbit_eV": 0.65, "dimensions_of_bonding": 3, "is_polar": false, "nearest_neighbours_Å": {"Pu–N": 2.36, "Ce–N": 2.4, "Ca–N": 2.56}, "neighbours": {"Ca1": "6 N (2 at 2.59 and 4 at 2.61 Å) [CaN₆ octahedron, angles 85 to 95°]", "Ca2": "6 N (2 at 2.56 and 4 at 2.57 Å) [CaN₆ octahedron, angles 86 to 94°]", "Ce": "6 N (4 at 2.40 and 2 at 2.44 Å), 6 Ca (2 at 3.49 and 4 at 3.51 Å), 2 Ce at 3.53 Å and 4 Pu at 3.54 Å [CeN₆ octahedron, angles 85 to 95°]", "Pu": "6 N (4 at 2.36 and 2 at 2.41 Å), 6 Ca (2 at 3.49 and 4 at 3.51 Å), 2 Pu at 3.53 Å and 4 Ce at 3.54 Å [PuN₆ octahedron, angles 83 to 97°]", "N1": "2 Ce at 2.40 Å, 1 Pu at 2.41 Å and 3 Ca (2 at 2.57 and 1 at 2.59 Å)", "N2": "2 Pu at 2.36 Å, 1 Ce at 2.44 Å and 3 Ca (1 at 2.56 and 2 at 2.61 Å)"}, "shortest_distances_of_other_pairs_Å": {"Ca–Ca": 3.53}, "lowest_mixture_of_other_formulas": [{"formula": "CaCeN2", "space_group": "R-3m", "share_of_atoms": 0.5, "formation_energy_eV_per_atom": -1.522, "structure_is_by_analogy": true}, {"formula": "CaPuN2", "space_group": "R-3m", "share_of_atoms": 0.5, "formation_energy_eV_per_atom": -1.448, "structure_is_from": "Alexandria"}], "energy_above_that_mixture_meV_per_atom": -4}, "structure": {"cell": {"a": 6.065, "b": 3.528, "c": 6.128, "beta": 110.08}, "sites": [["Ca", "1a", 0, 0, 0], ["Ca", "1f", 0, 0.5, 0.5], ["Ce", "1e", 0.5, 0.5, 0], ["Pu", "1g", 0.5, 0, 0.5], ["N", "2m", 0.2769, 0, 0.7584], ["N", "2n", 0.2812, 0.5, 0.2687]], "relaxed_in": "r²SCAN", "before_relaxation": {"source": "a calculated one from the Alexandria database", "space_group": "P2/m", "cell": {"a": 6.071, "b": 3.535, "c": 6.138, "beta": 110.07}, "sites": [["Ca", "1a", 0, 0, 0], ["Ca", "1f", 0, 0.5, 0.5], ["Ce", "1e", 0.5, 0.5, 0], ["Pu", "1g", 0.5, 0, 0.5], ["N", "2m", 0.2801, 0, 0.7548], ["N", "2n", 0.2837, 0.5, 0.2721]]}}, "notes_on_the_results": {"notes": ["The magnetic order is undecided, since the lowest states are too close to rank with confidence.", "The gap depends on the order: in r²SCAN and on the same k-points, another state, with opposed spins and no net moment, has a gap that is 0.15 eV wider.", "The band gap is indirect, from the zone-boundary point k = (0.5, 0.5, −0.5) to the zone-boundary point k = (0, 0.5, 0.5). Both edges of the gap belong to the majority spin. The least direct gap within one spin lies at a point near k = (0.34, 0.5, −0.53). r²SCAN puts the filled 5f levels of plutonium too high and the empty ones too low, so the real gap may be much wider than r²SCAN's. Here k is in the reciprocal axes of the conventional cell."]}, "run_times": {"relaxation_and_ground_state": ["The learned potential PET-OMat, first guess at the structure, which DFT may not use (8 atoms): 5 s on 4 vCPUs (AMD EPYC).", "r²SCAN single point, 11 runs (spin-polarised): from 35 s (8 atoms, 96 k-points, light settings) to 2.5 min (16 atoms, 48 k-points, light settings) on 4 vCPUs (Intel Xeon), summing to 12 min.", "r²SCAN single point, 5 runs (spin-polarised): from 46 s (8 atoms, 324 k-points) to 84 s (16 atoms, 162 k-points) on 16 vCPUs (Intel Xeon), summing to 4.7 min.", "r²SCAN relaxation (8 atoms, 144 k-points, spin-polarised, 9 steps): 89 s on 16 vCPUs (Intel Xeon).", "r²SCAN single point with band energies, 2 runs (8 atoms, 324 k-points, spin-polarised): 57 s (bands at 22 k-points) and 60 s (bands at 298 k-points) on 16 vCPUs (Intel Xeon).", "r²SCAN single point with band energies (8 atoms, 96 k-points, bands at 18 k-points, spin-polarised): 46 s on 4 vCPUs (Intel Xeon).", "r²SCAN+SOC single point with band energies (8 atoms, 96 k-points, bands at 18 k-points): 1.7 min on 16 vCPUs (Intel Xeon).", "Together these used 3.5 vCPU-hours."]}}